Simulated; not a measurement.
{"formula": "BaPt2Ge2", "space_group": "C2/m", "property": "relaxed structure and formation energy", "method": {"name": "r²SCAN", "program": "our DFT code", "known_error": "On alloys and other crystals with few anions or none in our tests, it missed measured formation enthalpies by 0.05 eV per atom and volumes by 1.5% on average. Its competing phases and elements may have used any of our builds. Put on one zero, their energies agreed within 0.13 meV per atom in nine of ten, but about one magnetic run in fifty ended in another state."}, "notes": ["A learned potential took the relaxation's first steps, and DFT finished it. No distortion of lower symmetry was looked for, except any that an order of spins or orbitals brings, so the crystal may be unstable against one.", "The values with spin–orbit coupling rest on a further run, with no atom moved. All the others leave it out. In our tests on six compounds, our DFT code and VASP differed by 0.01 eV per atom on average in the coupling's effect on the formation energy.", "The hull is built from a list of measured and predicted phases of these elements, in the same method. Most of those were relaxed by a learned potential and then loosely by DFT, which in a few left the potential's cell as it was.", "In our tests the cohesive energies of 22 transition metals missed by 0.4 eV per atom on average, and a compound carries its elements' errors in proportion.", "The states at the Fermi level are averaged over about 0.1 eV.", "The formation energy is relative to bcc Ba, fcc Pt and diamond Ge."], "values": {"formation_energy_eV_per_atom": -0.826, "energy_above_hull_meV_per_atom": 24, "cohesive_energy_eV_per_atom": 5.06, "band_gap_eV": 0.0, "states_at_fermi_level_per_eV_per_atom": 0.31, "unenhanced_sommerfeld_coefficient_mJ_per_K2_per_mol_of_atoms": 0.73, "density_g_per_cm3": 9.64, "volume_Å3_per_atom": 23.17, "magnetic_order": "none", "formation_energy_with_spin_orbit_eV_per_atom": -0.801, "band_gap_with_spin_orbit_eV": 0.0, "states_at_fermi_level_with_spin_orbit_per_eV_per_atom": 0.29, "dimensions_of_bonding": 3, "is_polar": false, "nearest_neighbours_Å": {"Pt–Ge": 2.49, "Ba–Ge": 3.34}, "neighbours": {"Ba": "10 Ge at 3.34 to 4.02 Å and 4 Pt at 3.45 Å [4 more Pt at 3.89 Å]", "Pt": "4 Ge (2 at 2.49 and 2 at 2.53 Å), 3 Pt (2 at 2.91 and 1 at 2.96 Å) and 2 Ba at 3.45 Å", "Ge": "4 Pt (2 at 2.49 and 2 at 2.53 Å), 5 Ge (1 at 2.95 and 4 at 3.79 to 4.09 Å) and 5 Ba at 3.34 to 4.02 Å"}, "lowest_mixture_of_other_formulas": [{"formula": "BaPtGe", "space_group": "P2_13", "share_of_atoms": 0.6, "formation_energy_eV_per_atom": -1.021, "structure_is_from": "the Materials Project"}, {"formula": "PtGe", "space_group": "Pnma", "share_of_atoms": 0.4, "formation_energy_eV_per_atom": -0.471, "structure_is_from": "the Materials Project"}], "energy_above_that_mixture_meV_per_atom": -25}, "structure": {"cell": {"a": 5.712, "b": 7.078, "c": 6.228, "beta": 113.08}, "sites": [["Ba", "2a", 0, 0, 0], ["Pt", "4h", 0, 0.2089, 0.5], ["Ge", "4i", 0.3781, 0, 0.6695]], "relaxed_in": "r²SCAN", "before_relaxation": {"source": "a calculated one from the Alexandria database", "space_group": "C2/m", "cell": {"a": 5.785, "b": 7.144, "c": 6.234, "beta": 113.62}, "sites": [["Ba", "2a", 0, 0, 0], ["Pt", "4h", 0, 0.2094, 0.5], ["Ge", "4i", 0.3795, 0, 0.6737]]}}, "notes_on_the_results": {"notes": ["The crystal lies 24 meV per atom above another structure of this formula, one from OQMD in space group C2/c. That structure has a formation energy of −0.850 eV per atom and 23.2 Å³ per atom, and is listed with 10 atoms in its primitive cell. On its own mesh of k-points, that structure's gap is zero in r²SCAN.", "No lower state came from starting with parallel spins."]}, "run_times": {"relaxation_and_ground_state": ["The learned potential PET-MAD, first guess at the structure, which DFT may not use (5 atoms): 18 s on 4 vCPUs (Intel Xeon).", "Our DFT code, r²SCAN single point, 5 runs (5 atoms): from 7 s (288 k-points, light settings) to 18 s (768 k-points) on 4 vCPUs (Intel Xeon), summing to 66 s.", "Our DFT code, r²SCAN relaxation (5 atoms, 360 k-points, 6 steps): 9 s on 16 vCPUs (Intel Xeon).", "Our DFT code, r²SCAN single point with band energies (5 atoms, 384 k-points, bands at 526 k-points): 15 s on 16 vCPUs (Intel Xeon).", "Our DFT code, r²SCAN single point with density of states (5 atoms, 180 k-points, 1,440-point k-mesh for the density of states): 15 s on 16 vCPUs (Intel Xeon).", "Our DFT code, r²SCAN+SOC single point with density of states (5 atoms, 180 k-points, 1,440-point k-mesh for the density of states): 34 s on 16 vCPUs (Intel Xeon).", "Together these used 25 vCPU-minutes."]}}